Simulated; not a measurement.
{"formula": "Pb5V3O12F", "space_group": "P6_3/m", "property": "elastic stiffness", "method": {"name": "r²SCAN, from the stresses under small strains with the atoms relaxed, at 0 K", "program": "dft", "known_error": "In our tests of r²SCAN on semiconductors and insulators without moments, the bulk modulus was typically 6% from the measured one (167 crystals), and the shear modulus 4%, mostly too high (57)."}, "notes": ["The values leave out spin–orbit coupling.", "The remaining notes are on the crystal's structure and ground state.", "In our tests on thirteen oxides of pentavalent V, the gap in r²SCAN was from 13% narrower than the measured one to 30% wider, and more often wider.", "With spin–orbit coupling a gap in r²SCAN is usually too narrow, so it needn't be nearer the real one than the gap without."], "caution": "Some of these results are doubtful; see the notes after them.", "values": {"bulk_modulus_GPa": null, "shear_modulus_GPa": null, "young_modulus_GPa": null, "poisson_ratio": null, "elastically_stable": null, "elastic_constants_GPa": null, "density_g_per_cm3": 6.95}, "structure": {"cell": {"a": 10.194, "c": 7.431}, "sites": [["Pb", "4f", "1/3", "2/3", 0.0091], ["Pb", "6h", 0.2487, 0.0088, 0.25], ["V", "6h", 0.4024, 0.3753, 0.25], ["O", "6h", 0.1662, 0.6724, 0.25], ["O", "6h", 0.5229, 0.1202, 0.25], ["O", "12i", 0.0882, 0.3455, 0.568], ["F", "2a", 0, 0, 0.25]], "relaxed_in": "r²SCAN", "starting_structure": "a calculated one from the Materials Cloud three-dimensional crystals database, as copied in the data set Massive Atomic Diversity"}, "ground_state": {"method": "r²SCAN", "program": "dft", "energy_above_hull_meV_per_atom": 0, "magnetic_order": "none"}, "notes_on_the_results": {"notes": ["A strain of about 1% moves atoms by up to 0.24 Å, too far for the stresses to be taken as linear in it, so there are no reliable elastic constants. The crystal is very soft along that motion, or unstable. Atoms of the site O2, counting that element's sites in the structure's order, move furthest, one of them roughly along c, under the strain ε₁ = +1%, ε₄ = +1.5% (x along a and y in the plane of a and b).", "A linear fit to the stresses all the same gives, in GPa, C₁₁ = 81.1, C₁₂ = 41.9, C₁₃ = 47.9, C₃₃ = 111, C₄₄ = 10.6 (atoms relaxed under strains of about 1%, x along a and y in the plane of a and b). Hill's mean of those gives a bulk modulus of 60.0 GPa and a shear modulus of 16.1 GPa. These numbers may be far off, and don't count as results.", "The remaining notes are on the crystal's structure and ground state.", "The ground state's band edges weren't searched for again with spin–orbit coupling, so its gap with that may be too wide."]}, "run_times": {"this_property": ["r²SCAN relaxation in a fixed cell for the elastic constants, 4 runs (42 atoms, 36 k-points): from 29 s (6 steps) to 2.6 min (11 steps) on 16 vCPUs, summing to 6.5 min."]}}